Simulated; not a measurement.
{"formula": "C9H11AlO2S", "space_group": "P-1", "property": "band gap under pressure", "method": {"name": "r²SCAN+rVV10, from cells of slightly less and more volume with the shape and atoms relaxed, at 0 K", "program": "dft", "known_error": "In our tests of r²SCAN on nine mostly stiff crystals without moments, the gap's dE/d ln V was on average 1.0 eV from the measured one and its dE/dP 7 meV per GPa, though a soft crystal's error per GPa can be many times that."}, "notes": ["Its molecules, chains or layers are only weakly bound to one another, so the modulus, and any slope per GPa, is rough.", "The remaining notes are on the crystal's structure and ground state.", "In a crystal of molecules, the gap in r²SCAN+rVV10 was typically 35 to 45% narrower than by G₀W₀ in our tests."], "structure": {"cell": {"a": 7.187, "b": 7.716, "c": 9.562, "alpha": 98.09, "beta": 90.55, "gamma": 109.2}, "sites": [["Al", "2i", 0.211, 0.1127, 0.3603], ["H", "2i", 0.005, -0.0153, 0.1212], ["H", "2i", 0.0307, 0.6956, 0.0561], ["H", "2i", 0.0725, 0.2273, 0.1567], ["H", "2i", 0.1222, 0.9113, 0.7551], ["H", "2i", 0.319, 0.8094, 0.9136], ["H", "2i", 0.3937, 0.5679, 0.3574], ["H", "2i", 0.3196, 0.3255, 0.7884], ["H", "2i", 0.3554, 0.2016, 1.009], ["H", "2i", 0.4334, 0.8289, 0.5509], ["H", "2i", 0.4326, 0.6926, 0.6844], ["H", "2i", 0.4743, 0.9326, 0.7288], ["C", "2i", 0.0202, 0.257, 0.5782], ["C", "2i", 0.0239, 0.1012, 0.2059], ["C", "2i", 0.1742, 0.6943, 0.0906], ["C", "2i", 0.1958, 0.6279, 0.2159], ["C", "2i", 0.3362, 0.757, 0.0105], ["C", "2i", 0.3781, 0.6204, 0.2602], ["C", "2i", 0.4943, 0.1721, 0.3481], ["C", "2i", 0.461, 0.3182, 0.8216], ["C", "2i", 0.5185, 0.7504, 0.0542], ["O", "2i", 0.1214, 0.8931, 0.4297], ["O", "2i", 0.1733, 0.2787, 0.5087], ["S", "2i", 0.0159, 0.4586, 0.6874]], "relaxed_in": "r²SCAN+rVV10", "starting_structure": "a measured one from the Crystallography Open Database"}, "values": {"gap_slope_with_pressure_meV_per_GPa": -186, "gap_slope_with_log_volume_eV": 1.72, "least_direct_gap_slope_with_log_volume_eV": 1.72, "hydrostatic_bulk_modulus_GPa": 9.2}, "ground_state": {"method": "r²SCAN+rVV10", "program": "dft", "energy_above_hull_meV_per_atom": 262, "band_gap_eV": 3.99, "magnetic_order": "none"}, "notes_on_the_results": {"notes": ["With 2% less and more volume (steps of 0.02 in ln V), and the shape and atoms relaxed, the pressure changes by +0.20 and −0.17 GPa, which is a bulk modulus of 9.2 GPa. Each 1% of volume changes a by 0.39%, b by 0.13% and c by 0.34%, and the angles too.", "The r²SCAN+rVV10 gap changes by −35 meV when squeezed and by +34 meV when stretched, so dE/d ln V is 1.72 eV and dE/dP is −185.9 meV per GPa.", "The gap stays direct, so the least direct gap has nearly the same slope.", "The remaining notes are on the crystal's structure and ground state.", "Its volume ends 7% smaller than in the measured structure from which it began. The calculation leaves out thermal and zero-point expansion."]}, "run_times": {"this_property": ["r²SCAN+rVV10 relaxation in a fixed cell, 11 runs (48 atoms, 80 k-points): from 26 s (1 step) to 2.9 min (9 steps) on 16 vCPUs (Intel Xeon), summing to 17 min.", "r²SCAN+rVV10 single point with band energies, 3 runs (48 atoms, 24 k-points, bands at 52 k-points): 17 to 30 s each on 16 vCPUs (Intel Xeon), summing to 64 s.", "Together these used 4.8 vCPU-hours."]}}